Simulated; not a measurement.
{"material": "amorphous In₅₁Zn₃₇Ga₁₂ oxide", "family": "amorphous oxide semiconductors", "design": {"base": "In", "second": "Ga", "second_percent": 12, "third": "Zn", "third_percent": 37, "fourth": null, "fourth_percent": 0}, "nominal_atomic_percent": {"Ga": 5.18, "In": 22.03, "O": 56.8, "Zn": 15.98}, "method": "One cell of this glass, which learned potentials quenched from the melt and DFT then relaxed. One cell's values scatter about the glass's. Springs kept the hot anions from pairing. So fast a quench leaves more disorder than a real glass has, and the composition may really crystallise or unmix. VASP then calculated the cells in r²SCAN+rVV10 at one k-point, without spin. A cell counts as relaxed if no force is over 0.15 eV/Å. A learned potential proposes how the ions follow a strain or a field, and directions in which it slides are pinned. That can leave one cell's modulus a fifth too high. The moduli are Voigt's averages, an upper bound. Neighbours are counted within 1.32 times the cation's usual distance to its three nearest anions, and their means are over the cations. The mean bond length averages each kind of bond's median. The formation energy is from the elements' crystals and molecules, whose runs had their own cutoff and k-meshes, with no correction. The electrons' responses are plain r²SCAN's. ε∞ is from our DFT code, by perturbation theory on a 3×3×3 mesh, with the cells as VASP had relaxed them. The ions' part of κ is VASP's, with Born charges from a finite field at one k-point. The spectrum is VASP's, of independent electrons on a 3×3×3 mesh, with the empty bands raised by HSE06's shift. Tauc's line is fitted where α is 30,000 to 200,000 per cm, and no gap is given where it ends well below the cells' lowest transitions. The index is at 633 nm, from our DFT code's ε∞, with that spectrum's dispersion.", "check_against_measurements": {"summary": "Against measurements on dense films and bulk glasses of oxides and oxynitrides, this method's mean error, and its root-mean-square error in a change, were: density 1% low and 5% (45 cases); Young's modulus 18% low and 21% (29 cases); index 1% high and 3% (34 cases); dielectric constant κ 3% low and 37% (76 cases); Tauc gap 13% low and 23% (31 cases, and 1 with no value). Over amorphous materials of all sorts, they were 1% high and 2% for 50 bond lengths, and 1% high and 13% for 53 coordination numbers. No formation energy or thermal conductivity was compared. Those cases had ε∞ from VASP's finite field at one k-point, so the index and κ with our DFT code's ε∞ haven't been compared with measurements.", "properties": {"density": {"bar": "met", "least_change_taken_as_resolved": "12%"}, "Young's modulus": {"bar": "missed, with an error in a change of 21% (23% among films), against a bar of 11% and 64% for predicting no change", "least_change_taken_as_resolved": "26%"}, "refractive index": {"bar": "missed, with an error in a change of 4.1% among films, against a bar of 3.5% and 19% for predicting no change", "least_change_taken_as_resolved": "7%"}, "dielectric constant κ": {"bar": "missed, with an error in a change of 37% (45% among films), against a bar of 15% and 90% for predicting no change", "least_change_taken_as_resolved": "57%"}, "mean bond length": {"bar": "missed, with an error in a change of 2.7% among films, against a bar of 2% and 22% for predicting no change", "least_change_taken_as_resolved": "4%"}, "mean coordination number": {"bar": "missed, with an error in a change of 13% (15% among films), against a bar of 10% and 69% for predicting no change", "least_change_taken_as_resolved": "17%"}}}, "atoms_in_the_cell": {"Ga": 6, "In": 22, "O": 58, "Zn": 16}, "density_g_per_cm3": 6.29, "youngs_modulus_gpa": 101.996, "mean_coordination": 4.977, "mean_bond_length_angstrom": 2.072, "formation_energy_ev_per_atom": -1.73, "static_dielectric_constant": 14.617, "refractive_index": 2.193, "bulk_modulus_gpa": 109.274, "shear_modulus_gpa": 37.933, "electronic_dielectric_constant": 4.42, "hse06_gap_between_levels_at_gamma_ev": 1.951, "failures": [], "structure_from_the_learned_potential": {"cubic_cell_side_angstrom": 10.933, "positions_angstrom": {"Ga": [[6.161, 8.455, 0.702], [3.354, 7.713, 10.69], [9.514, 3.593, 10.343], [4.257, 9.49, 3.212], [5.635, 3.947, 4.757], [7.819, 7.13, 2.972]], "In": [[0.39, 8.477, 9.933], [10.684, 5.137, 2.64], [3.874, 10.531, 9.501], [2.533, 7.059, 7.569], [9.628, 10.082, 4.255], [2.33, 4.277, 5.156], [6.536, 1.187, 4.232], [4.557, 6.681, 4.926], [10.366, 5.036, 6.976], [3.479, 1.162, 3.967], [4.036, 1.918, 7.228], [4.446, 4.512, 9.705], [9.133, 1.838, 7.222], [7.031, 4.246, 7.772], [7.072, 10.421, 7.169], [0.189, 2.076, 4.317], [1.132, 10.9, 7.149], [10.099, 8.27, 6.918], [3.993, 9.663, 6.221], [7.198, 7.408, 6.148], [9.23, 1.508, 1.847], [1.414, 10.832, 1.335]], "O": [[8.183, 4.468, 0.37], [8.15, 0.382, 3.264], [8.967, 8.567, 2.902], [2.092, 2.627, 3.932], [1.961, 4.765, 2.244], [7.396, 1.814, 0.856], [2.454, 9.444, 10.693], [2.625, 1.02, 8.584], [0.359, 9.088, 5.424], [0.566, 7.098, 2.995], [2.339, 1.682, 0.907], [10.674, 9.678, 8.361], [8.835, 5.703, 3.463], [2.752, 0.464, 5.879], [9.284, 7.732, 10.345], [5.216, 0.838, 10.54], [4.983, 7.747, 6.705], [7.007, 6.958, 1.284], [8.944, 6.551, 6.797], [2.724, 10.43, 2.873], [10.659, 10.074, 0.266], [1.524, 6.979, 10.746], [3.431, 8.348, 4.379], [0.505, 6.808, 7.937], [5.478, 9.53, 1.958], [10.164, 1.945, 0.039], [5.062, 10.848, 7.667], [2.617, 3.518, 7.074], [4.948, 3.909, 0.784], [10.86, 0.433, 2.849], [10.371, 0.777, 5.718], [5.362, 3.091, 8.456], [8.408, 9.249, 5.874], [3.73, 6.503, 9.168], [7.39, 1.249, 6.178], [6.101, 5.179, 6.063], [6.448, 7.337, 4.211], [8.206, 2.91, 8.953], [2.595, 9.145, 7.728], [6.912, 3.375, 3.569], [7.14, 8.489, 8.079], [10.651, 4.23, 8.876], [6.46, 5.711, 9.222], [8.231, 0.215, 8.835], [5.069, 1.427, 2.596], [4.227, 4.862, 3.958], [0.034, 1.511, 8.222], [0.221, 4.301, 5.188], [3.812, 6.949, 1.391], [5.122, 10.476, 4.616], [8.678, 3.771, 6.37], [5.001, 8.573, 10.175], [2.488, 6.325, 5.651], [10.842, 4.529, 0.583], [7.502, 9.711, 0.325], [2.405, 3.979, 9.986], [9.817, 3.142, 3.102], [4.884, 2.357, 5.304]], "Zn": [[8.569, 4.061, 4.428], [3.901, 4.993, 1.992], [1.926, 6.737, 1.804], [6.945, 1.606, 9.814], [10.114, 0.48, 9.702], [6.839, 3.611, 1.463], [6.312, 0.257, 1.306], [1.522, 3.378, 0.854], [4.226, 1.997, 0.881], [9.199, 8.999, 1.103], [1.527, 2.788, 8.637], [8.208, 9.209, 9.519], [1.478, 7.839, 4.478], [5.585, 7.385, 8.645], [7.964, 6.214, 10.611], [0.916, 5.334, 9.961]]}}, "structure_relaxed_by_dft": {"cubic_cell_side_angstrom": 10.909, "positions_angstrom": {"Ga": [[6.165, 8.449, 0.668], [3.351, 7.708, 10.685], [9.516, 3.571, 10.331], [4.258, 9.436, 3.188], [5.625, 3.947, 4.752], [7.774, 7.123, 2.961]], "In": [[0.399, 8.443, 9.888], [10.642, 5.122, 2.643], [3.87, 10.518, 9.475], [2.543, 7.057, 7.559], [9.592, 10.064, 4.245], [2.321, 4.27, 5.103], [6.513, 1.19, 4.219], [4.522, 6.672, 4.927], [10.372, 5.008, 6.97], [3.463, 1.151, 3.935], [4.016, 1.925, 7.209], [4.448, 4.502, 9.685], [9.095, 1.816, 7.215], [7.027, 4.233, 7.768], [7.035, 10.378, 7.121], [0.182, 2.064, 4.314], [1.109, 10.873, 7.118], [10.069, 8.237, 6.9], [3.96, 9.653, 6.203], [7.183, 7.349, 6.135], [9.219, 1.49, 1.837], [1.407, 10.806, 1.312]], "O": [[8.193, 4.466, 0.382], [8.12, 0.38, 3.249], [8.932, 8.558, 2.896], [2.077, 2.614, 3.889], [1.968, 4.784, 2.285], [7.398, 1.817, 0.843], [2.444, 9.438, 10.668], [2.615, 1.029, 8.567], [0.363, 9.093, 5.44], [0.527, 7.088, 3.006], [2.346, 1.676, 0.911], [10.62, 9.656, 8.34], [8.799, 5.7, 3.476], [2.721, 0.471, 5.845], [9.278, 7.7, 10.311], [5.217, 0.835, 10.51], [4.924, 7.728, 6.711], [6.973, 6.926, 1.266], [8.936, 6.508, 6.788], [2.729, 10.394, 2.834], [10.64, 10.032, 0.259], [1.525, 6.972, 10.76], [3.403, 8.334, 4.382], [0.513, 6.812, 7.96], [5.5, 9.511, 1.951], [10.174, 1.918, 0.04], [5.043, 10.825, 7.639], [2.591, 3.521, 7.038], [4.95, 3.915, 0.781], [10.84, 0.414, 2.846], [10.316, 0.767, 5.699], [5.352, 3.087, 8.426], [8.383, 9.206, 5.847], [3.717, 6.482, 9.17], [7.356, 1.246, 6.155], [6.091, 5.188, 6.066], [6.403, 7.335, 4.204], [8.201, 2.907, 8.944], [2.571, 9.144, 7.728], [6.9, 3.374, 3.559], [7.126, 8.45, 8.045], [10.657, 4.217, 8.866], [6.444, 5.692, 9.205], [8.208, 0.217, 8.774], [5.067, 1.432, 2.587], [4.216, 4.861, 3.952], [0.032, 1.507, 8.188], [0.21, 4.291, 5.159], [3.817, 6.978, 1.432], [5.112, 10.443, 4.603], [8.665, 3.756, 6.374], [4.988, 8.577, 10.129], [2.451, 6.31, 5.645], [10.843, 4.508, 0.602], [7.513, 9.698, 0.297], [2.422, 3.968, 9.987], [9.788, 3.13, 3.087], [4.855, 2.359, 5.29]], "Zn": [[8.555, 4.046, 4.437], [3.917, 5.01, 1.988], [1.923, 6.753, 1.839], [6.942, 1.588, 9.787], [10.098, 0.461, 9.671], [6.838, 3.614, 1.47], [6.321, 0.261, 1.31], [1.555, 3.382, 0.892], [4.234, 1.999, 0.87], [9.194, 8.964, 1.095], [1.516, 2.785, 8.637], [8.22, 9.191, 9.466], [1.457, 7.825, 4.486], [5.562, 7.364, 8.622], [7.962, 6.198, 10.575], [0.941, 5.325, 9.963]]}}, "run_times": ["r²SCAN response to a field in our DFT code, 4 runs (97 to 102 atoms): 26 to 30 s each on one H100."]}